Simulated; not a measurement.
{"fragment": "CH3", "formula": "CH3", "covered_by": "Si*, 18 in the cell, or 11.7 a nm²", "face": "NbSi₂(10-12)", "about": "Part of a network of reactions for the thermal atomic layer deposition of NbSi2 on itself. The slab was cut from the crystal at rev-vdW-DF2's lattice (a = 4.810, c = 6.607 Å), and is 7.6 Å thick, with its lowest 52% of atoms held and Si outermost. In rev-vdW-DF2 it had the lowest surface energy, by only 1 to 3%, of 24 endings of 6 low-index faces that aren't polar, each in its smallest cell, at chemical potentials midway between those of the film's equilibria with its two neighbouring solids. In rev-vdW-DF2's tests of this slab with Cl, CO and an adatom, a finer k-mesh than the energies' moved an energy of adsorption by up to 0.006 eV (0.5%), a wider cell (where the site was the same) by 0.01 eV (1.0%), and more held layers by 0.03 eV (2.5%), where the percentages are of those energies' mean size.", "method": "Plane-wave PAW DFT in our DFT code. rev-vdW-DF2 made the structures and vibrations, from starts that learned potentials proposed, and r²SCAN+rVV10, optB88-vdW and RPBE are single points on those structures. optB88-vdW is close kin to rev-vdW-DF2, so their agreement shows little. RPBE has no dispersion, so it binds large fragments too weakly, to the slab and to each other. A star marks what is adsorbed. Energies are electronic, with no zero-point energy unless they say so. PET-MAD ran with D3 dispersion. The slab is Nb27Si60, with its lowest 45 atoms held, in a cell of 1.53 nm² by 25 Å, with a dipole correction. Its k-mesh is 2×2 shifted for structures and 3×3 shifted for energies, which are extrapolated from a Gaussian smearing of 0.2 eV. Each energy had a search for lower electronic states. rev-vdW-DF2's also tested for a magnet, and the other methods have spin only where it found one. In a bond or a structure the slab's atoms are marked (s) and the layer's (l), and z is from the slab's highest atom under the layer alone. Atoms count as bonded within 1.22 times the sum of their covalent radii plus 0.1 Å, and hollows of different stacking aren't told apart. Wavenumbers are with the slab held still, so by the reduced mass the stretch of a bond to one of its atoms is too low, by up to about half where that atom is much the lighter. The layer is held still too, so the stretch of a heavy atom's bond to one of its light atoms can be several times too low. The layer serves as the surface. Its atoms stay near their places in the lowest arrangement found in which all touch the slab, and none of the slab's moves by over about 1.8 Å. Each energy is taken against that layer alone. Whatever the equation names is added to the whole layer. Whether such a layer would form, or last at a process's temperature, isn't tested here.", "the_layer_alone_in_rev-vdW-DF2": {"copies_by_their_bonds": {"Si to 1 Nb and 1 Si": 6, "Si to 1 Nb and 2 Si": 3, "Si to 1 Si": 2, "Si to 2 Nb and 2 Si": 1, "Si to 1 Nb and 3 Si": 1, "Si to 3 Si": 1, "Si to 2 Nb and 1 Si": 1, "Si to 2 Nb and 3 Si": 1, "Si to 1 Nb and 4 Si": 1, "Si to 2 Si": 1}, "contacts_of_bonding_length_between_copies": {"Si–Si": 20}, "it_rebuilds_the_face": "It moves atoms of the slab by up to about 0.9 Å."}, "known_errors": ["Against 9 binding energies of H, O and small molecules on Ru, Rh and Ir, derived from measurements, the mean absolute error was 0.33 eV (29% of the mean size) in rev-vdW-DF2, 0.49 (43%) in r²SCAN+rVV10, 0.33 (29%) in optB88-vdW and 0.29 (25%) in RPBE. In rev-vdW-DF2, all of them were too strong. RPBE's error is mostly that of NH₃ and two alkanes, which it binds too weakly or not at all. In rev-vdW-DF2, 7 differences between them of over 0.2 eV (0.61 on average) were 25% off, and 100% had the right sign. So rev-vdW-DF2 missed our pass mark (0.2 eV and 25%, with differences under 50% off and 85% right in sign). Trends between faces are barely tested. No measured case had a halogen, a precursor or a large ligand, or was on Mo or a compound.", "That check is of clean faces. Among spectators only two values were checked, water's binding among O on Ru and CO's barrier to burning among O on Rh (with 0.44 of a layer, against the measured 0.5), and the mean absolute error was 0.18 eV (20% of the mean size) in rev-vdW-DF2, 0.33 (37%) in r²SCAN+rVV10, 0.18 (21%) in optB88-vdW and 0.27 (30%) in RPBE. These are too few for a pass.", "A lower arrangement may exist. A fragment that is no step's reactant has seldom had such a start.", "Of 161 random states and tops on covered faces, a search twice as long from another seed found one lower by over 0.1 eV for 29 (18%), by 1.12 eV at most, and only a higher one for 25. It found one for 1 of the 2 that had none.", "In 14 random cases with no spin in the narrower cells, VASP's r²SCAN+rVV10 gave the saddles' heights over their two ends within 0.008 eV of this program's on average (1.0% of their mean size), and 0.04 eV at worst."], "search": "The learned potential PET-MAD relaxed 32 starts, and then 16 changes to the lowest. Another learned potential relaxed the lowest again, with more starts. DFT relaxed 2 of the proposed structures.", "reaction": "CH3(g) → CH3*", "its_energy_eV": {"covered": {"rev-vdW-DF2": -2.87, "r²SCAN+rVV10": -2.91, "optB88-vdW": -2.82, "RPBE": -2.33, "range": "0.58 eV, 21% of their mean size (0.09 eV without RPBE)", "signs": "agree"}, "clean": {"rev-vdW-DF2": -2.55, "r²SCAN+rVV10": -2.52, "optB88-vdW": -2.48, "RPBE": -2.03}}, "rise_from_the_clean_face_eV": {"rev-vdW-DF2": -0.32, "r²SCAN+rVV10": -0.39, "optB88-vdW": -0.34, "RPBE": -0.3, "range": "0.09 eV, 27% of their mean size (0.07 eV without RPBE)", "signs": "agree"}, "in_rev-vdW-DF2": {"bonded": "C to 1 Si", "bonded_on_the_clean_face": "C to 1 Nb and 1 Si; H to 1 Nb", "bonds_to_the_slab_Å": {"C1–Si(l)": [1.9]}, "own_bonds_Å": {"C1–H2": 1.1, "C1–H3": 1.1, "C1–H4": 1.1}, "bader_charge_e": -0.65, "bader_charges_e": {"C1": -0.71, "H2": 0.02, "H3": 0.02, "H4": 0.02}, "work_function_eV": {"the_layer_alone": 4.7, "with_it": 4.53}, "structure_Å": "C1 0.00 0.00 2.17; H2 0.90 0.15 2.78; H3 -0.75 0.75 2.45; H4 -0.41 -1.00 2.37; Si(l) 0.43 0.19 0.33"}, "run_times": ["a search for a fragment's layers with the learned potential PET-MAD (120 atoms): 4,608 s on 16 vCPUs (AMD EPYC).", "anneals by molecular dynamics, and relaxations with a learned potential, and not DFT (105 atoms): 110 s on one shared H100.", "relaxations with a learned potential, and not DFT, 2 runs (105 to 109 atoms): 2 to 17 s each on one shared H100.", "rev-vdW-DF2 relaxation of a slab in our DFT code, 7 runs (105 to 109 atoms): 64 to 272 s each on 16 vCPUs (AMD EPYC, Intel Xeon).", "rev-vdW-DF2 single point on a slab in our DFT code, with a search for lower electronic states, 3 runs (105 to 109 atoms): 30 to 835 s each on 16 vCPUs (AMD EPYC, Intel Xeon).", "a search for a fragment's poses with the learned potential PET-MAD (109 atoms): 183 s on 16 vCPUs (AMD EPYC).", "r²SCAN+rVV10 single point on a slab in our DFT code, with a search for lower electronic states, 2 runs (105 to 109 atoms): 124 to 362 s each on 16 vCPUs (AMD EPYC, Intel Xeon).", "optB88-vdW single point on a slab in our DFT code, with a search for lower electronic states, 2 runs (105 to 109 atoms): 47 to 261 s each on 16 vCPUs (AMD EPYC, Intel Xeon).", "RPBE single point on a slab in our DFT code, with a search for lower electronic states, 2 runs (105 to 109 atoms): 38 to 44 s each on 16 vCPUs (AMD EPYC).", "rev-vdW-DF2 force constants of an adsorbate by finite differences in our DFT code (109 atoms): 538 s on 16 vCPUs (AMD EPYC)."]}